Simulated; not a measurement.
{"film": "amorphous In–Ga–Zn oxide (In:Ga:Zn = 3:2:1)", "defect": "one F in place of an O", "series": "F atoms in place of O in amorphous In–Ga–Zn oxide (In:Ga:Zn = 3:2:1), from site to site", "method": "Plane-wave PAW DFT in our DFT code, at the one k-point (¼, ¼, ¼) and at the film's own fixed lattice. r²SCAN found the structures, with the middle of a smooth cutoff at 330 eV in the searches and then at 540 eV. HSE06, DD-PBE0 and HISS are single points at those structures, at 510 eV. DD-PBE0 has 1/ε∞ = 0.267 of exact exchange, by the film's calculated ε∞, and HISS is a double range-separated hybrid. An even number of electrons was relaxed without spin, and then tested for a lower magnetic state in r²SCAN, but not in the hybrids. \"HSE06, relaxed\" is no single point, but has each structure converged again in HSE06. At each charge DFT relaxed starting structures about the site. Where a first round of those gave a form of the wanted sort, with an even number of electrons, a learned potential proposed more. The lowest form of that sort was taken, which needn't be the lowest in the cell. Where hops were searched, it then settled, step by step, into any lower minimum that it reaches with its charge kept, either over less than 0.2 eV or, if that minimum is no hop away, by a way no higher than its lowest hop. The film wasn't annealed about it. At +1 it's the ion F⁻ at the chosen O's site, or within 2.5 Å of it. At −1, r²SCAN searched for a form that traps two further electrons on metals, of which one lies within 4.2 Å of that site or of the ion. Where there is none, or the level (+1/−1) lies over the conduction edge, it's a shallow donor as far as this search shows, and any such trap is at most metastable. Its starts had the ion at or beside its site, so that form and level are for an ion that has had no time to diffuse away. Parting into a neutral vacancy and a distant ion is often lower, and is estimated apart, where both were calculated. That adds the vacancy's formation energy to that of the added ion that is its cell's lowest in r²SCAN, with no interaction or barrier. Charge 0 wasn't searched, since all three traps of one electron that we tested gave it to the band in a larger cell. A formation energy has the Fermi level at the same method's conduction edge, counts F from ½F₂ and O from ½O₂ at rest, and has Kumagai and Oba's correction for a charge's images. A level (q/q′) is the Fermi level at which those charges' lowest forms tie. Unless they say otherwise, levels are counted from the same method's conduction edge in the perfect cell, with its atoms at rest, so a positive one is in the band. The valence edge is that cell's highest filled level, and a level under it means that the holes would rather be in the band. Two charges' forms may lie at different places, and what is calculated from both then includes the energy of that move. The edges are from a 2×2×2 mesh through Γ. Electrons that spread over more than a quarter of the atoms are the band's, and give no value. Atoms' charges and spins, lengths and harmonic wavenumbers are r²SCAN's, the last with all but the defect's own atoms held. A free energy adds the ideal gases, those atoms' modes and an O₂'s spin states, less the chosen O's three modes for each O of the film that those atoms include or replace, and no other change in the film's vibrations or edges. To see whether the glass itself had relaxed, each of r²SCAN's forms was undone and relaxed, which can miss a gain. A form one hop away wasn't, and may include one. It's the end of a hop that was recorded, and others may end lower. In, Ga and Zn count as bonded to O, F or N within 2.65, 2.35 and 2.5 Å, and to Cl within 0.35 more. Two anions are bonded within 2.1 Å, or 2.3 with Cl. A metal's count of O leaves out an added O₂. Its bond to O is broken or made if it passes that length by 0.15 Å on both sides. Coordinates are in Å from the middle of the defect's anions, or from the O that has most of a lone hole, as are a form's distances to the chosen site and to other forms. The film's change leaves out any atom that is added or taken out, with its bonds.", "film's_making": "The film is modelled by 8 cubic, periodic and stoichiometric cells of 174 atoms, with no surface and no hydrogen of their own. A learned potential cooled each from a melt, at 10 K/ps from 1,900 to 700 K, at no pressure. r²SCAN relaxed the cells to zero pressure, though a cube keeps a shear stress of about 1 GPa, and aged them: it put a vacancy (neutral, and +2) or a proton at each O, or a hydride beside each metal atom, relaxed, undid that and relaxed again, and kept any form that was over 0.04 eV lower with no O–O or metal–metal bond. A wider search can still find lower ones. A sputtered or ALD film isn't made so, and its structure may differ.", "known_errors": "At 30 sites of ten such defects in three compositions, r²SCAN's search was repeated with up to twice the starts and other random shakes. Of their 55 forms, 51 kept their energy within 0.05 eV. The other four differed by 0.3 to 0.5 eV (20 to 35% of r²SCAN's mean gap), two each way, so a search can miss a lower form. The two that fell were among the five traps beside F or Cl, so the level (+1/−1) may well be too high, there by 0.15 eV. In cells four times as large, relaxed again in r²SCAN at the lower cutoff and with no new search, 55 formation energies moved by 0.13 eV, and 39 levels by 0.12 (root mean squares; both about 9% of that gap). Those of charged added O, of two holes and of two trapped electrons moved by up to 0.5. At the same structures, 16 r²SCAN levels differed in VASP by 0.04 eV, and 47 formation energies by 0.08 (root mean squares; 3 and 6% of that gap). From each method's conduction edge, 27 two-electron levels of added O, and of N, F or Cl in an O's place, lay on average 0.60 eV higher in r²SCAN than in the RPA with G₀W₀'s edge, and 0.42 higher in HSE06 (20 and 14% of G₀W₀'s gap). DD-PBE0's and HISS's differed from the RPA's by 2 and 4% of it (root mean squares).", "lab_check": "No energy or level of this defect in an amorphous film was compared with a measurement, so those and their trends with composition are unchecked. In crystals, the enthalpies of making ZnF₂ and GaF₃ from their metals' oxides and F₂, with O₂ given off, were compared with measured ones, at 298 K and with r²SCAN's harmonic modes. HSE06's were 2.5% off (0.05 eV for each F; a root mean square), within our bar of 0.2 eV, r²SCAN's and DD-PBE0's 3%, and HISS's 6%. In crystalline In₂O₃ and ZnO, r²SCAN's search found no form that traps further electrons. That agrees with measured films of In₂O₃ and (Mg,Zn)O, in which F is a shallow donor, though most of their F gives no carrier. HSE06's gap of amorphous InGaZnO₄ is 21% under measured ones, and DD-PBE0's and HISS's are 8 to 9% over.", "cell": {"atoms": "In36 Ga24 Zn12 O102", "side_Å": 13.03, "film's_density_g/cm³": 6.15}, "site": "cell 4, site 122 (In3Ga), an O that was chosen at random, apart from its cell's others", "that_O_in_the_perfect_film": {"its_metals_(and_how_many_O_each_has)": "Ga at 1.97 Å (5 O), In at 2.12 Å (6 O), In at 2.19 Å (6 O), In at 2.22 Å (6 O)", "Bader_charge_e": -1.29, "electron's_potential_energy_over_the_mean_at_O_eV": 0.03, "atoms_within_3.5_Å_of_it_xyz": "O 0.00 0.00 0.00; Ga 1.67 -1.05 0.00; In -0.28 1.18 -1.74; In -1.41 -1.60 -0.51; In -1.38 1.03 1.39; O 0.80 -2.01 -1.40; O -1.99 -0.06 -2.03; O 1.67 -1.62 1.77; O -1.91 2.21 -0.38; O 2.92 0.24 -0.37; O -2.95 -0.32 0.36; O 1.12 2.70 -1.12; O -0.88 -2.82 1.06; O -0.62 0.08 3.09; O -0.21 2.58 2.02; O 2.21 1.15 2.39"}, "cell's_gap_eV": {"r²SCAN": 1.33, "HSE06": 2.38, "DD-PBE0": 3.24, "HISS": 3.36, "HSE06, relaxed": 2.49}, "calculated_static_permittivity_in_the_correction": 14.0, "charges": [{"charge": "+1", "starting_structures": "23", "it_is": "a fluoride ion", "its_anions": [{"atom": "F", "its_metals_(and_how_many_O_each_has)": "In at 2.21 Å (5 O), In at 2.29 Å (5 O), In at 2.31 Å (5 O)", "Bader_charge_e": -0.79}], "from_the_chosen_site_Å": 0.1, "film's_change": {"furthest_move": "Ga by 0.38 Å"}, "atoms_within_3.5_Å_xyz": "F 0.00 0.00 0.00; In -0.28 1.14 -1.88; In -1.49 1.05 1.40; In -1.44 -1.72 -0.55; Ga 1.95 -1.38 -0.10; O 0.76 -2.07 -1.35; O -1.87 -0.19 -2.05; O -1.89 2.13 -0.45; O 1.63 -1.68 1.69; O -2.91 -0.36 0.32; O 2.95 0.11 -0.43; O 1.11 2.57 -1.20; O -0.64 0.00 2.98; O -0.19 2.49 1.95; O -0.90 -2.88 1.03; O 2.22 1.09 2.32", "its_own_atoms'_wavenumbers_cm⁻¹": [321, 304, 255], "formation_energy_eV": {"r²SCAN": -1.29, "HSE06": -1.09, "DD-PBE0": -0.74, "HISS": -0.76, "HSE06, relaxed": -1.03}, "of_which_the_images'_correction_in_r²SCAN_eV": 0.11, "to_add_for_a_free_energy_eV": {"against": "1 bar of F₂ and 0.2 bar of O₂", "100 °C": -0.07, "250 °C": -0.1, "400 °C": -0.12}}, {"charge": "−1", "starting_structures": "47, of which 34 shared their charge with a band, or had no bond to hold it", "it_is": "a fluoride ion, with two electrons trapped near it", "its_anions": [{"atom": "F", "its_metals_(and_how_many_O_each_has)": "In at 2.22 Å (5 O), In at 2.31 Å (5 O), In at 2.36 Å (3 O)", "Bader_charge_e": -0.8}], "trapped_electrons": {"of_the_highest_filled_level": "In with 4 O has 19% (and gains 0.60 e), In with 3 O has 16% (and gains 0.55 e)", "closest_of_those_metals": "In–In at 2.81 Å, against 3.64 in the perfect film"}, "from_the_chosen_site_Å": 0.15, "film's_change": {"furthest_move": "O by 2.34 Å", "move_over_0.5_Å": "3 O, 1 Zn and 1 In", "bonds_broken": "4 In–O, 1 Ga–O and 2 Zn–O", "bonds_made": "3 In–O and 1 Zn–O"}, "atoms_within_3.5_Å_xyz": "F 0.00 0.00 0.00; In -0.19 1.09 -1.93; In -1.43 -1.71 -0.61; In -1.10 1.53 1.43; Ga 2.02 -1.38 -0.12; O 0.87 -2.09 -1.36; O -1.61 -0.32 -2.23; O -1.87 2.04 -0.55; O -0.48 0.05 2.85; O 1.72 -1.70 1.67; O 1.21 2.50 -1.26; O 3.03 0.13 -0.40; O -0.90 -2.83 1.02; O -3.17 -0.56 -0.03; O 2.18 1.12 2.41", "its_own_atoms'_wavenumbers_cm⁻¹": [323, 287, 206], "trapped_electrons'_Kohn–Sham_level_from_the_conduction_edge_eV": {"r²SCAN": -0.4, "HSE06": -1.0, "DD-PBE0": -1.79, "HISS": -1.56}, "formation_energy_eV": {"r²SCAN": 1.75, "HSE06": 1.71, "DD-PBE0": 1.39, "HISS": 1.74}, "of_which_the_images'_correction_in_r²SCAN_eV": 0.06, "to_add_for_a_free_energy_eV": {"against": "1 bar of F₂ and 0.2 bar of O₂", "100 °C": -0.08}}], "between_the_charges'_forms_in_r²SCAN_Å": {"+1 and −1": 0.1}, "levels_from_the_conduction_edge_eV": {"(+1/−1)": {"r²SCAN": 1.52, "HSE06": 1.4, "DD-PBE0": 1.06, "HISS": 1.25}}, "stablest_of_these_charges_at_the_conduction_edge,_before_any_hop": {"r²SCAN": "+1", "HSE06": "+1", "DD-PBE0": "+1", "HISS": "+1"}, "those_methods_agree_on_it": true, "formation_energy_of_this_site's_bare_vacancy,_before_any_settling_elsewhere,_by_charge_eV": {"+2": {"r²SCAN": 3.36, "HSE06": 3.53, "DD-PBE0": 4.31, "HISS": 4.7, "HSE06, relaxed": 3.64}, "0": {"r²SCAN": 3.84, "HSE06": 3.69, "DD-PBE0": 3.77, "HISS": 4.31, "HSE06, relaxed": 3.69}}, "energy_of_filling_it_from_½F₂,_with_electrons_at_the_conduction_edge_eV": {"from charge 0 to +1": {"r²SCAN": -5.13, "HSE06": -4.78, "DD-PBE0": -4.5, "HISS": -5.07, "HSE06, relaxed": -4.72}, "from charge +2 to +1": {"r²SCAN": -4.65, "HSE06": -4.63, "DD-PBE0": -5.05, "HISS": -5.46, "HSE06, relaxed": -4.67}}, "if_it_parts_into_that_vacancy_and_a_distant_ion": {"added_ions_compared_in_this_cell": 2, "formation_energy_of_the_lowest_at_−1_eV": {"r²SCAN": -3.28, "HSE06": -3.32, "DD-PBE0": -3.73, "HISS": -4.04, "HSE06, relaxed": -3.38}, "its_sum_with_the_neutral_vacancy's_eV": {"r²SCAN": 0.57, "HSE06": 0.36, "DD-PBE0": 0.04, "HISS": 0.26, "HSE06, relaxed": 0.31}, "that_sum_over_the_searched_form_at_−1_eV": {"r²SCAN": -1.18, "HSE06": -1.35, "DD-PBE0": -1.35, "HISS": -1.48}, "level_(+1/−1)_with_that_sum,_from_the_conduction_edge_eV": {"r²SCAN": 0.93, "HSE06": 0.73, "DD-PBE0": 0.39, "HISS": 0.51, "HSE06, relaxed": 0.67}, "note": "The bare vacancy is shallow in r²SCAN, so the band may take its electrons."}, "notes": ["At charge −1, in r²SCAN, the highest filled level lies within 0.55 eV of the conduction edge, so in a larger cell the band may take its electrons.", "At charge −1, relaxing in HSE06 led to another structure, with a move of 0.6 Å, so that has no value.", "In r²SCAN, HSE06, DD-PBE0 and HISS it's a shallow donor here, unless the ion can leave its site behind, and this form at −1 is at most metastable."], "note_on_the_runs": "A run of rough relaxations has up to four, with the time of all and the steps of the longest.", "run_times": ["rough r²SCAN relaxations of a search, in our DFT code, 29 runs (174 atoms): 107 to 2,120 s each on 4 vCPUs (AMD EPYC, Intel Xeon).", "relaxations with a learned potential, and not DFT (174 atoms): 6 s on one shared H100.", "r²SCAN relaxation and single point, in our DFT code, 3 runs (174 atoms): 232 to 529 s each on 8 vCPUs (AMD EPYC, Intel Xeon).", "single points in HSE06, DD-PBE0, HISS, with the search for lower states, in our DFT code, 2 runs (174 atoms): 48 to 51 s each on one H100.", "HSE06 relaxation and single point, in our DFT code, 2 runs (174 atoms): 28 to 32 s each on one H100.", "r²SCAN force constants by finite differences, in our DFT code, 3 runs (174 atoms): 221 to 409 s each on 8 vCPUs (AMD EPYC, Intel Xeon).", "the molecule F₂ in each method, with its modes, in our DFT code (2 atoms): 270 s on 8 vCPUs (AMD EPYC).", "the molecule O₂ in each method, in our DFT code (2 atoms): 291 s on 8 vCPUs (AMD EPYC).", "rough r²SCAN relaxations of a search, in our DFT code (174 atoms): 7 s on one H200.", "r²SCAN relaxation and single point, in our DFT code (174 atoms): 12 s on one H200.", "single points in HSE06, DD-PBE0, HISS, with the search for lower states, in our DFT code (174 atoms): 38 s on one H200.", "HSE06 relaxation and single point, in our DFT code (174 atoms): 21 s on one H200.", "single points in r²SCAN, HSE06, DD-PBE0, HISS, with the search for lower states, in our DFT code (174 atoms): 120 s on one H200.", "single points in HSE06, with the search for lower states, in our DFT code (174 atoms): 36 s on one H200."]}